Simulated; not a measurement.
{"formula": "Cu6Zn5In", "space_group": "Cmmm", "property": "relaxed structure and formation energy", "method": {"name": "r²SCAN", "program": "dft", "known_error": "On alloys and other crystals with few anions or none in our tests, it missed measured formation enthalpies by 0.05 eV per atom and volumes by 1.5% on average. Its competing phases and elements may have used any of our builds. Put on one zero, their energies agreed within 0.13 meV per atom in nine of ten, but about one magnetic run in fifty ended in another state."}, "notes": ["The hull is built from a list of measured and predicted phases of these elements, in the same method. Most of those were relaxed by a learned potential and then loosely by DFT, which in a few left the potential's cell as it was.", "In our tests the cohesive energies of 22 transition metals missed by 0.4 eV per atom on average, and a compound carries its elements' errors in proportion.", "The states at the Fermi level are averaged over about 0.1 eV.", "A label such as Cu1 counts that element's sites, in the structure's order.", "The formation energy is relative to fcc Cu, hcp Zn and tetragonal In.", "Our list of phases has no other structure of this formula, so none was compared."], "values": {"formation_energy_eV_per_atom": -0.071, "energy_above_hull_meV_per_atom": 32, "cohesive_energy_eV_per_atom": 2.83, "band_gap_eV": 0.0, "states_at_fermi_level_per_eV_per_atom": 0.23, "unenhanced_sommerfeld_coefficient_mJ_per_K2_per_mol_of_atoms": 0.55, "density_g_per_cm3": 8.67, "volume_Å3_per_atom": 13.13, "magnetic_order": "none", "dimensions_of_bonding": 3, "is_polar": false, "nearest_neighbours_Å": {"Cu–Zn": 2.49, "Cu–In": 2.65}, "neighbours": {"Cu1": "6 Zn (2 at 2.49, 2 at 2.50 and 2 at 2.67 Å), 2 In at 2.65 Å and 5 Cu (1 at 2.79 and 4 at 3.00 Å)", "Cu2": "7 Zn at 2.49 to 2.61 Å, 1 In at 2.68 Å and 5 Cu (2 at 2.83, 1 at 2.91 and 2 at 3.00 Å)", "Zn1": "8 Cu (4 at 2.50 and 4 at 2.61 Å), 4 Zn at 2.93 Å and 2 In at 3.04 Å", "Zn2": "8 Cu (4 at 2.49 and 4 at 2.54 Å) and 6 Zn (2 at 2.93, 2 at 2.97 and 2 at 3.04 Å)", "Zn3": "8 Cu (2 at 2.53, 4 at 2.61 and 2 at 2.67 Å), 2 Zn at 2.91 Å and 2 In at 2.96 Å", "In": "8 Cu (4 at 2.65 and 4 at 2.68 Å) and 6 Zn (4 at 2.96 and 2 at 3.04 Å)"}, "lowest_mixture_of_other_formulas": [{"formula": "Cu5Zn8", "space_group": "I-43m", "share_of_atoms": 0.542, "formation_energy_eV_per_atom": -0.126, "structure_is_from": "the Materials Project"}, {"formula": "Cu3Zn", "space_group": "Pm-3m", "share_of_atoms": 0.333, "formation_energy_eV_per_atom": -0.076, "structure_is_by_analogy": true}, {"formula": "CuIn2", "space_group": "Fm-3m", "share_of_atoms": 0.125, "formation_energy_eV_per_atom": -0.078, "structure_is_by_analogy": true}], "energy_above_that_mixture_meV_per_atom": 32}, "structure": {"cell": {"a": 4.155, "b": 12.489, "c": 6.074}, "sites": [["Cu", "4k", 0, 0, 0.2298], ["Cu", "8n", 0, 0.3267, 0.2396], ["Zn", "2b", 0.5, 0, 0], ["Zn", "4i", 0, 0.1652, 0], ["Zn", "4j", 0, 0.1683, 0.5], ["In", "2c", 0.5, 0, 0.5]], "relaxed_in": "r²SCAN", "before_relaxation": {"source": "a calculated one from the Alexandria database", "space_group": "P2/m", "cell": {"a": 4.148, "b": 6.418, "c": 6.512, "beta": 107.95}, "sites": [["Cu", "2i", 0, 0.232, 0], ["Cu", "4o", 0.3262, 0.2387, 0.6549], ["Zn", "1d", 0.5, 0, 0], ["Zn", "2m", 0.1664, 0, 0.3301], ["Zn", "2n", 0.1698, 0.5, 0.3394], ["In", "1e", 0.5, 0.5, 0]]}}, "notes_on_the_results": {"notes": ["DFT reaches this structure both by itself and after a learned potential has taken the relaxation's first steps. No distortion of lower symmetry was looked for, except any that an order of spins or orbitals brings, so the crystal may be unstable against one.", "The crystal's relaxation began in space group P2/m with 12 atoms in the primitive cell, and ended within 0.03 Å of the higher symmetry of space group Cmmm.", "No lower state came from starting with parallel spins."]}, "run_times": {"relaxation_and_ground_state": ["The learned potential PET-MAD, first guess at the structure, which DFT may not use (12 atoms): 13 s on 4 vCPUs (AMD EPYC).", "r²SCAN single point, 3 runs (12 atoms): from 13 s (192 k-points, light settings) to 16 s (60 k-points, spin-polarised) on 4 vCPUs (AMD EPYC), summing to 45 s.", "r²SCAN single point, 2 runs (12 atoms, 192 k-points, spin-polarised, light settings): 7 to 8 s each on 16 vCPUs (AMD EPYC).", "r²SCAN relaxation, 6 runs (12 atoms): from 12 s (90 k-points, 11 steps) to 67 s (270 k-points, 20 steps) on 16 vCPUs, summing to 2.8 min.", "r²SCAN single point with band energies (12 atoms, 300 k-points, bands at 386 k-points): 21 s on 16 vCPUs (AMD EPYC).", "Together these used 59 vCPU-minutes."]}}